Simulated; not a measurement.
{"formula": "Y5SnS5", "space_group": "C2/m", "property": "plasma frequency and Fermi velocity", "method": {"name": "r²SCAN+rVV10", "program": "The DFT code and BoltzTraP2 26.3.1", "known_error": "In our tests on 28 metals, its plasma frequencies missed the measured ones by 13% in the median and were mostly too high, most of all in the magnets Fe and FeSn, at 1.7 and 2.6 times the measured."}, "notes": ["BoltzTraP2 interpolated the bands from 1690 irreducible k-points. The sums over the Fermi surface are at 300 K, without spin–orbit coupling. The plasma frequency is Drude's, unscreened. All electrons are taken to have one mean free path λ, which isn't calculated. Correlations that make electrons heavier are left out."], "values": {"plasma_frequency_eV": 2.77, "rms_fermi_velocity_1e5_m_per_s": 6.09, "resistivity_times_mean_free_path_1e-16_ohm_m2": 39.7, "lowest_plasma_frequency_eV": 2.5, "highest_plasma_frequency_eV": 3.17, "resistivity_times_mean_free_path_along_best_axis_1e-16_ohm_m2": 31.3, "resistivity_times_mean_free_path_along_worst_axis_1e-16_ohm_m2": 48.0}, "structure": {"cell": {"a": 12.61, "b": 5.662, "c": 8.03, "beta": 108.45}, "sites": [["Y", "2a", 0, 0, 0], ["Y", "4i", 0.3301, 0, 0.6542], ["Y", "4i", 0.3342, 0, 0.1808], ["Sn", "2b", 0, 0.5, 0], ["S", "2d", 0, 0.5, 0.5], ["S", "4i", 0.1685, 0, 0.3335], ["S", "4i", 0.1734, 0, 0.8421]], "relaxed_in": "r²SCAN+rVV10", "starting_structure": "a calculated one from the Alexandria database"}, "ground_state": {"method": "r²SCAN+rVV10", "program": "dft", "energy_above_hull_meV_per_atom": 81, "magnetic_order": "none"}, "notes_on_the_results": {"notes": ["The plasma frequency is 3.17 eV along b, 2.59 at 18° from the normal to the ab plane and 2.50 at 18° from a, with a root mean square of 2.77. On their own k-mesh, these sums have 0.20 states per eV and atom at the Fermi level.", "The resistivity times λ is 31.3 × 10⁻¹⁶ Ω m² along b, 43.8 at 26° from [101] and 48.0 along [10−1], with a harmonic mean of 39.7."]}, "run_times": {"this_property": ["r²SCAN+rVV10 single point with band energies, 7 runs (11 atoms, 192 k-points): from 13 s (bands at 86 k-points) to 54 s (bands at 1,690 k-points) on 16 vCPUs, summing to 2.7 min.", "BoltzTraP2, band interpolation and Boltzmann transport, 4 runs (11 atoms, 3 bands): from 3 s (86 irreducible k-points) to 11 s (1,690 irreducible k-points) on 4 vCPUs (Intel Xeon), summing to 21 s.", "Together these used 45 vCPU-minutes."]}}